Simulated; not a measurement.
{"formula": "Li3Sc2HfS6", "space_group": "C2/m", "property": "Bader charges", "method": {"name": "r²SCAN, with Bader's analysis of the density", "program": "our DFT code", "known_error": "In our tests on over 100 crystals, our DFT code's and VASP's mean charges of an element differed by 0.01 e in the median, and by about 0.3 e at most, in perchlorates, where our DFT code's match a calculation with all the electrons."}, "notes": ["A Bader charge is not an oxidation state: in a salt it's usually smaller, and in an alloy it also counts how the atoms share the space.", "Our own script averages the atoms' charges, and gives any maximum of the density on a bond between two like atoms of a non-metal or metalloid to those atoms.", "Electrons between the atoms, as in an electride, count as an atom's unless the density has a maximum there.", "The values leave out spin–orbit coupling."], "structure": {"cell": {"a": 6.332, "b": 10.967, "c": 6.465, "beta": 109.08}, "sites": [["Li", "2a", 0, 0, 0], ["Li", "4g", 0, 0.3338, 0], ["Sc", "4h", 0, 0.1668, 0.5], ["Hf", "2d", 0, 0.5, 0.5], ["S", "4i", 0.2515, 0, 0.7427], ["S", "8j", 0.2459, 0.3353, 0.7434]], "relaxed_in": "r²SCAN", "starting_structure": "a calculated one from the Alexandria database"}, "values": {"mean_charges_e": {"Li": 0.91, "Sc": 1.8, "Hf": 2.17, "S": -1.42}, "mean_basin_volumes_Å3": {"Li": 3.6, "Sc": 10.2, "Hf": 12.4, "S": 28.1}}, "ground_state": {"method": "r²SCAN", "program": "our DFT code", "energy_above_hull_meV_per_atom": 10, "magnetic_order": "none"}, "notes_on_the_results": {"notes": ["The remaining notes are on the crystal's structure and ground state.", "The ground state's Fermi level lies about 0.6 eV above a gap of about 1.8 eV, with 1 electron between them for every 12 atoms."]}, "run_times": {"this_property": ["Our DFT code, r²SCAN single point with Bader charges (12 atoms, 8×8×8 k-mesh): 13 s on 16 vCPUs (Intel Xeon)."]}}